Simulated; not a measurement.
{"molecule": "Rh(allyl)", "what": "How (allyl)rhodium ionises, takes up an electron and breaks into ions, in the gas", "formula": "C3H5Rh", "ligands": {"allyl": "allyl"}, "about": "Each species is calculated as one molecule in vacuum, in its lowest form found. Molecules are chosen to fill series, and some have never been made.", "series": ["The ions of M(allyl), in the gas", "The ions of RhX, in the gas", "The ions of Rh(allyl)ₙ, in the gas", "The ions of Rh(allyl)(CO)ₙ, in the gas", "Ions by the loss of allyl from M(allyl), in the gas", "Ions by the loss of X from RhX, in the gas", "Ions by the loss of allyl from Rh(allyl)ₙ, in the gas", "Ions by the loss of allyl from Rh(allyl)(CO)ₙ, in the gas"], "method": {"program": "PySCF 2.15.1, with density fitting. Our own code converges most of its orbitals, by direct minimisation, moves the atoms, and does some of its sums in a faster order.", "structures": "Relaxed in ωB97X-D3(BJ) and def2-TZVP (def2-SVP on C and H past 12 atoms), with core potentials beyond Kr, and with diffuse s and p functions for an anion. Differences of its forces gave the harmonic vibrations. Hirshfeld's charges and spins rest on spherical, spin-restricted Hartree–Fock atoms in their ground configurations, with fractional fillings.", "search": "A neutral's shapes, conformers and spins were searched with the learned potential OrbMol-v2, and then with DFT. Each ion was relaxed in its likely spins, first in def2-SVP, from the neutral's structure, from forms that the potential proposed and, with up to 8 atoms, from stretched and bent ones. It's the lowest form that any start reached, even if its bonds changed. Other isomers weren't searched for, and may lie lower.", "energies": "Differences of single points on those structures, with all electrons and scalar relativity (X2C), in x2c-TZVPPall with diffuse s, p and d functions (on H, x2c-TZVPall with a diffuse s). Each electronic state is the lowest found in ωB97X-D3(BJ), and the other methods start from it. Open shells are unrestricted, and so is a singlet where that was found to lower it. The main method is ωB97M-V, whose VV10 term is added after convergence, and B2GP-PLYP is a double hybrid. Each species has the spin that is lowest in ωB97M-V, unless all three other functionals put another lower. PBE0, and r²SCAN more so, tend to spread a hole or an extra electron too widely, which makes such ions too stable. An anion counts only if it holds its electron, in ωB97M-V and at its own structure, since the energy of one that doesn't depends on the basis.", "CCSD(T)": "On BHandHLYP's determinant of the same state, in x2c-QZVPPall with diffuse s to f functions (on H, x2c-TZVPPall with diffuse s and p). The empty orbitals are cut to the natural ones with fillings over about 10⁻⁴, and MP2 adds the rest. The valence is correlated, with the outer core of groups 1 to 12 and the filled d shell of groups 13 and 14. It isn't extrapolated to a complete basis.", "shared_terms": "Every method's value includes the same spin–orbit shift, from two-component X2C with Boettger's screening, in a split-valence basis, with 30% exact and 70% non-collinear Slater exchange, whose spin part is scaled where a transition metal's spin would otherwise change. In tests that scaling itself lowered a state by up to 0.14 eV (2% of an ionisation energy), and which states had it isn't recorded. The shift can also miss much of a degenerate level's lowering, which matters most in small radicals of heavy metals. Adiabatic values and thresholds are for 0 K, with the same unscaled zero-point energies. Vertical ones have none. An affinity is positive where the anion lies below the neutral.", "neutrals_whose_search_was_refined_in_PBE0-D3(BJ)_in_dft": ["Rh(allyl)", "allyl"]}, "checks_against_measurements": ["On 24 measured vertical ionisation energies of transition metals' compounds (d⁰ and d¹⁰ halides and oxides, metallocenes and two carbonyls), ωB97M-V is off by a mean of 0.22 eV (2.3%), which passes the limit of 5% that was set beforehand, as do its trends. It had no case like this one, so this counts as unchecked.", "On 23 measured adiabatic ionisation energies of transition metals' compounds (small oxides, carbonyls, Cp compounds and three monofluorides), ωB97M-V is off by a mean of 0.22 eV (2.9%), which passes the limit of 5% that was set beforehand, as do its trends. It had no case like this one, so this counts as unchecked.", "On 36 measured adiabatic electron affinities of transition metals' compounds (mostly oxides and carbonyls, with only two halides), ωB97M-V is off by a mean of 0.20 eV (9.8%), which passes the limit of 12% that was set beforehand, as do its trends. It had no case like this one, so this counts as unchecked.", "On 14 measured vertical detachment energies (two thirds of them of metal halides' closed-shell anions), ωB97M-V is off by a mean of 0.13 eV (2.7%), but that is too few to judge. It gave no value for 1 more. Its mean signed error is -2.0%, and its largest is 0.22 eV. Its differences between related molecules are 17% off, and 5 of the 5 that are clearly not zero have the right sign. The other methods' mean errors are PBE0-D3(BJ) 11.1% on 14, r²SCAN-D4 15.0% on 14, B2GP-PLYP-D3(BJ) 5.4% on 14, CCSD(T) 1.2% on 14.", "On 16 measured thresholds of dissociative ionisation (of halomethanes, three hydrides and three carbonyls), ωB97M-V is off by a mean of 0.25 eV (2.1%), which passes the limit of 3% that was set beforehand, as do its trends. It had no case like this one, so this counts as unchecked.", "Vertical affinities and the other thresholds have no check of their own."], "check_of_the_search": "120 of these molecules, of up to 25 atoms, were drawn at random and calculated again from other starts, with twice the search. Of 63 main-group ones, 59 kept their ionisation energies and adiabatic affinity within 0.05 eV (about 0.5% of an ionisation energy), and in 1 a value changed by over 0.2 eV or only one search found the ion. Of 57 with a transition metal, 54 kept their ionisation energies and adiabatic affinity within 0.05 eV (about 0.5% of an ionisation energy), and in none a value changed by over 0.2 eV or only one search found the ion.", "check_in_a_second_code": "Psi4 1.11 repeated ωB97M-V's single points for 56 small molecules drawn at random, from its own first guess and with no search for the electronic state. Of 99 adiabatic ionisation energies and affinities, 88 agree within 0.02 eV (about 0.2% of an ionisation energy, or 1% of an affinity), and 9 differ by over 0.1 eV. In 8 of those Psi4's total energies are the higher, as they would be if it stopped in a higher state. The median difference is 0.3 meV. ", "doubts": ["One determinant may give only part of the spin–orbit lowering of the free Rh, so thresholds that produce it may be too high.", "One determinant may give only part of the spin–orbit lowering of the free Rh⁺, so thresholds that produce it may be too high.", "One determinant may give only part of the spin–orbit lowering of the free Rh⁻, so thresholds that produce it may be too high.", "Some of these results are doubtful; see the notes after them."], "ionisation": {"vertical_ionisation_energy": {"eV": {"ωB97M-V": 6.93, "PBE0-D3(BJ)": 6.92, "r²SCAN-D4": 6.97, "B2GP-PLYP-D3(BJ)": 7.14, "CCSD(T)": 7.11}, "agreement": "They agree on its sign, and span 0.22 eV (3% of ωB97M-V's).", "of_which_eV": {"spin–orbit": -0.03}}, "adiabatic_ionisation_energy": {"eV": {"ωB97M-V": 6.83, "PBE0-D3(BJ)": 6.86, "r²SCAN-D4": 6.93, "B2GP-PLYP-D3(BJ)": 7.13, "CCSD(T)": 7.04}, "agreement": "They agree on its sign, and span 0.30 eV (4% of ωB97M-V's).", "of_which_eV": {"zero-point": 0.03, "spin–orbit": -0.03}}, "the_ion's_relaxation_from_the_neutral's_structure_in_ωB97M-V_eV": -0.13, "the_orbital_that_is_emptied_in_ωB97M-V": {"percent_on": {"Rh 4d": 87, "C 2p": 7, "Rh 5s": 5}, "rms_radius_Å": 1.2, "without_that_electron_it_is_a": "doublet"}}, "attachment": {"vertical_electron_affinity": {"eV": {"ωB97M-V": 0.08, "PBE0-D3(BJ)": 0.25, "r²SCAN-D4": 0.33, "B2GP-PLYP-D3(BJ)": 0.2, "CCSD(T)": 0.29}, "agreement": "They agree on its sign, and span 0.25 eV (312% of ωB97M-V's).", "of_which_eV": {"spin–orbit": 0.01}}, "adiabatic_electron_affinity": {"eV": {"ωB97M-V": 0.1, "PBE0-D3(BJ)": 0.27, "r²SCAN-D4": 0.36, "B2GP-PLYP-D3(BJ)": 0.23, "CCSD(T)": 0.32}, "agreement": "They agree on its sign, and span 0.26 eV (260% of ωB97M-V's).", "of_which_eV": {"zero-point": 0.02, "spin–orbit": 0.01}}, "anion's_vertical_detachment_energy": {"eV": {"ωB97M-V": 0.08, "PBE0-D3(BJ)": 0.25, "r²SCAN-D4": 0.34, "B2GP-PLYP-D3(BJ)": 0.21, "CCSD(T)": 0.29}, "agreement": "They agree on its sign, and span 0.26 eV (325% of ωB97M-V's).", "of_which_eV": {"spin–orbit": 0.01}}, "the_ion's_relaxation_from_the_neutral's_structure_in_ωB97M-V_eV": 0.0, "the_extra_electron's_orbital_in_the_relaxed_anion_in_ωB97M-V": {"percent_on": {"Rh 5s": 68, "beyond the free atoms' filled and partly filled shells": 23}, "rms_radius_Å": 3.1, "without_that_electron_it_is_a": "singlet"}}, "breaking": {"a_threshold_is": "The least energy that an electron has to bring, for two parts at rest in their lowest forms. An ion can appear later than that, since no barrier or rate of breaking is calculated, and attachment happens only at the molecule's resonances, which aren't calculated either. A negative threshold means that the step gives out energy. To break a bond into neutrals or an ion pair, an electron usually has to excite the molecule first, which can take several eV more than the energy given. Only the breaks that are listed were calculated, and another, such as one within a ligand or the loss of H2 or HX, may need less.", "breaks": [{"parts": [{"species": "Rh", "name": "rhodium atom", "spins": {"Rh": "quartet", "Rh⁺": "triplet", "Rh⁻": "triplet"}, "in_ωB97M-V_eV": {"adiabatic ionisation energy": 7.11, "adiabatic electron affinity": 1.0}}, {"species": "allyl", "name": "allyl radical", "spins": {"allyl": "doublet", "allyl⁺": "singlet", "allyl⁻": "singlet"}, "in_ωB97M-V_eV": {"adiabatic ionisation energy": 8.01, "adiabatic electron affinity": 0.49}}], "thresholds": [{"bond dissociation energy at 0 K": "Rh(allyl) → Rh + allyl", "eV": {"ωB97M-V": 3.05, "PBE0-D3(BJ)": 2.88, "r²SCAN-D4": 2.99, "B2GP-PLYP-D3(BJ)": 3.29, "CCSD(T)": 3.27}, "agreement": "They agree on its sign, and span 0.41 eV (13% of ωB97M-V's).", "of_which_eV": {"zero-point": -0.11, "spin–orbit": -0.07}}, {"dissociative ionisation": "e⁻ + Rh(allyl) → Rh⁺ + allyl + 2 e⁻", "eV": {"ωB97M-V": 10.16, "PBE0-D3(BJ)": 10.41, "r²SCAN-D4": 10.7, "B2GP-PLYP-D3(BJ)": 10.69, "CCSD(T)": 10.71}, "agreement": "They agree on its sign, and span 0.55 eV (5% of ωB97M-V's).", "of_which_eV": {"zero-point": -0.11, "spin–orbit": -0.07}, "dissociation_energy_of_Rh(allyl)⁺_into_these_in_ωB97M-V_eV": 3.33}, {"dissociative ionisation": "e⁻ + Rh(allyl) → Rh + allyl⁺ + 2 e⁻", "eV": {"ωB97M-V": 11.06, "PBE0-D3(BJ)": 11.07, "r²SCAN-D4": 11.3, "B2GP-PLYP-D3(BJ)": 11.27, "CCSD(T)": 11.36}, "agreement": "They agree on its sign, and span 0.30 eV (3% of ωB97M-V's).", "of_which_eV": {"zero-point": -0.05, "spin–orbit": -0.07}, "dissociation_energy_of_Rh(allyl)⁺_into_these_in_ωB97M-V_eV": 4.23}, {"dissociative attachment": "e⁻ + Rh(allyl) → Rh⁻ + allyl", "eV": {"ωB97M-V": 2.05, "PBE0-D3(BJ)": 1.97, "r²SCAN-D4": 1.98, "B2GP-PLYP-D3(BJ)": 2.32, "CCSD(T)": 2.13}, "agreement": "They agree on its sign, and span 0.35 eV (17% of ωB97M-V's).", "of_which_eV": {"zero-point": -0.11, "spin–orbit": -0.08}, "dissociation_energy_of_Rh(allyl)⁻_into_these_in_ωB97M-V_eV": 2.15}, {"dissociative attachment": "e⁻ + Rh(allyl) → Rh + allyl⁻", "eV": {"ωB97M-V": 2.56, "PBE0-D3(BJ)": 2.48, "r²SCAN-D4": 2.65, "B2GP-PLYP-D3(BJ)": 2.83, "CCSD(T)": 2.79}, "agreement": "They agree on its sign, and span 0.35 eV (14% of ωB97M-V's).", "of_which_eV": {"zero-point": -0.19, "spin–orbit": -0.07}, "dissociation_energy_of_Rh(allyl)⁻_into_these_in_ωB97M-V_eV": 2.67}, {"ion pair": "e⁻ + Rh(allyl) → Rh⁺ + allyl⁻ + e⁻", "eV": {"ωB97M-V": 9.67, "PBE0-D3(BJ)": 10.01, "r²SCAN-D4": 10.36, "B2GP-PLYP-D3(BJ)": 10.23, "CCSD(T)": 10.23}, "agreement": "They agree on its sign, and span 0.69 eV (7% of ωB97M-V's).", "of_which_eV": {"zero-point": -0.19, "spin–orbit": -0.07}}]}], "notes": ["In ωB97M-V the lowest dissociative ionisation here is e⁻ + Rh(allyl) → Rh⁺ + allyl + 2 e⁻, at 10.16 eV. It's the lowest in the other methods too.", "In ωB97M-V the lowest dissociative attachment here is e⁻ + Rh(allyl) → Rh⁻ + allyl, at 2.05 eV. It's the lowest in the other methods too."]}, "structures": [{"species": "Rh(allyl)", "spin": "singlet", "in_ωB97X-D3(BJ)": {"parts": [{"part": "Rh", "count": 1, "Hirshfeld_charge_e": 0.22}, {"part": "allyl", "count": 1, "distances_Å": {"Rh–C": [2.028, 2.045, 2.045]}, "Hirshfeld_charge_e": -0.22}], "zero_point_energy_eV": 1.918, "atoms_Å": "Rh 0.000 0.000 0.000; C 0.218 2.002 -0.356; C -0.580 1.769 0.805; C -1.722 0.948 0.562; H -0.261 2.250 -1.302; H 1.205 2.440 -0.223; H -0.241 2.017 1.805; H -2.338 1.123 -0.319; H -2.265 0.555 1.419"}}, {"species": "Rh(allyl)⁺", "spin": "doublet", "⟨S²⟩_in_ωB97M-V": 0.76, "spins_relaxed": ["doublet", "quartet"], "starts_relaxed": {"by the learned potential": 22, "by DFT": 3}, "in_ωB97X-D3(BJ)": {"parts": [{"part": "Rh", "count": 1, "Hirshfeld_charge_e": 0.68, "Hirshfeld_spin": 1.01}, {"part": "allyl", "count": 1, "distances_Å": {"Rh–C": [2.098, 2.098, 2.109]}, "Hirshfeld_charge_e": 0.32, "Hirshfeld_spin": -0.01}], "zero_point_energy_eV": 1.944, "atoms_Å": "Rh 0.000 0.000 0.000; C 0.223 2.068 -0.274; C -0.587 1.835 0.858; C -1.719 1.019 0.639; H -0.242 2.224 -1.247; H 1.220 2.479 -0.153; H -0.210 2.010 1.862; H -2.286 1.121 -0.286; H -2.257 0.600 1.482"}}, {"species": "Rh(allyl)⁻", "spin": "doublet", "⟨S²⟩_in_ωB97M-V": 0.75, "spins_relaxed": ["doublet", "quartet"], "starts_relaxed": {"by the learned potential": 28, "by DFT": 4}, "in_ωB97X-D3(BJ)": {"parts": [{"part": "Rh", "count": 1, "Hirshfeld_charge_e": -0.5, "Hirshfeld_spin": 0.91}, {"part": "allyl", "count": 1, "distances_Å": {"Rh–C": [2.034, 2.045, 2.046]}, "Hirshfeld_charge_e": -0.49, "Hirshfeld_spin": 0.08}], "zero_point_energy_eV": 1.894, "atoms_Å": "Rh 0.000 0.000 0.000; C 0.253 2.004 -0.325; C -0.544 1.770 0.840; C -1.702 0.969 0.591; H -0.226 2.293 -1.262; H 1.250 2.423 -0.190; H -0.191 1.992 1.843; H -2.332 1.178 -0.275; H -2.246 0.571 1.448"}}], "notes_on_the_results": {"doubts": ["ωB97M-V is 0.56 eV from CCSD(T) for e⁻ + Rh(allyl) → Rh⁺ + allyl⁻ + e⁻ (and over 0.35 eV for 1 more threshold), so the main value is unsure.", "CCSD(T) is unsure, since its triples move it by 0.84 eV for e⁻ + Rh(allyl) → Rh⁺ + allyl + 2 e⁻ (and over 0.6 eV for 3 more thresholds).", "The doublet of Rh lies too close to its quartet to be sure of its spin.", "Rh(allyl)⁻ holds its electron so weakly that more diffuse functions might bind it markedly more."]}, "run_times": ["ωB97X-D3(BJ) relaxations of a neutral species, with its vibrations, and its single points in four functionals and with spin–orbit coupling, and its ions at that structure, its Hartree–Fock orbitals and its dipole in small fields, in PySCF, 3 runs (1 to 9 atoms): 111 to 614 s each on 4 vCPUs (AMD EPYC).", "CCSD(T) in a quadruple-zeta basis, in PySCF, 6 runs (9 atoms): 119 to 1,018 s each on 16 vCPUs (AMD EPYC, Intel Xeon).", "search over the ions' shapes, conformers and spins, with the learned potential OrbMol-v2, 2 runs (8 to 9 atoms): 29 to 38 s each on 4 vCPUs (AMD EPYC).", "ωB97X-D3(BJ) relaxations of a cation, with its vibrations, and its single points in four functionals and with spin–orbit coupling, in PySCF, 3 runs (1 to 9 atoms): 38 to 571 s each on 4 vCPUs (AMD EPYC).", "ωB97X-D3(BJ) relaxations of an anion, with its vibrations, and its single points in four functionals and with spin–orbit coupling, in PySCF, 3 runs (1 to 9 atoms): 69 to 757 s each on 4 vCPUs (AMD EPYC).", "CCSD(T) in a quadruple-zeta basis, in PySCF, 6 runs (1 to 8 atoms): 22 to 119 s each on 4 vCPUs (AMD EPYC)."]}